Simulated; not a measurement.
{"formula": "Ti2VAuC", "space_group": "P4/mmm", "property": "plasma frequency and Fermi velocity", "method": {"name": "r²SCAN", "program": "The DFT code and BoltzTraP2 26.3.1", "known_error": "In our tests on 28 metals, its plasma frequencies missed the measured ones by 13% in the median and were mostly too high, most of all in the magnets Fe and FeSn, at 1.7 and 2.6 times the measured."}, "notes": ["BoltzTraP2 interpolated the bands from 250 irreducible k-points. The sums over the Fermi surface are at 300 K, without spin–orbit coupling, averaged over magnetic domains. The plasma frequency is Drude's, unscreened. All electrons are taken to have one mean free path λ, which isn't calculated. Correlations that make electrons heavier are left out.", "These are the figures of the magnetic order that is given, and can change much with that order.", "The remaining notes are on the crystal's structure and ground state.", "r²SCAN can give a metal moments that are too large, or that the real one lacks, and can choose the wrong order."], "structure": {"cell": {"a": 4.186, "c": 3.986}, "sites": [["Ti", "2e", 0, 0.5, 0.5], ["V", "1a", 0, 0, 0], ["Au", "1c", 0.5, 0.5, 0], ["C", "1b", 0, 0, 0.5]], "relaxed_in": "r²SCAN", "starting_structure": "a calculated one from the Alexandria database"}, "values": {"plasma_frequency_eV": 2.71, "rms_fermi_velocity_1e5_m_per_s": 2.89, "resistivity_times_mean_free_path_1e-16_ohm_m2": 22.3, "lowest_plasma_frequency_eV": 2.64, "highest_plasma_frequency_eV": 2.82, "resistivity_times_mean_free_path_along_best_axis_1e-16_ohm_m2": 20.4, "resistivity_times_mean_free_path_along_worst_axis_1e-16_ohm_m2": 23.4}, "ground_state": {"method": "r²SCAN", "program": "dft", "energy_above_hull_meV_per_atom": 0, "magnetic_order": "antiferromagnetic"}, "notes_on_the_results": {"notes": ["The plasma frequency is 2.64 eV in the ab plane and 2.82 along c, with a root mean square of 2.71. On their own k-mesh, these sums have 0.47 states per eV and atom at the Fermi level.", "The resistivity times λ is 23.4 × 10⁻¹⁶ Ω m² in the ab plane and 20.4 along c, with a harmonic mean of 22.3."]}, "run_times": {"this_property": ["r²SCAN single point with band energies, 3 runs (10 atoms, 700 k-points, spin-polarised): from 20 s (bands at 250 k-points) to 27 s (bands at 97 k-points) on 16 vCPUs, summing to 70 s.", "BoltzTraP2, band interpolation and Boltzmann transport, 2 runs (10 atoms, 10 bands): 4 s (97 irreducible k-points) and 4 s (250 irreducible k-points) on 4 vCPUs (Intel Xeon).", "Together these used 19 vCPU-minutes."]}}